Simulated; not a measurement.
{"formula": "TlAuPSe2S", "space_group": "C2/m", "property": "orbital make-up of the electronic states", "method": {"name": "r²SCAN+rVV10, with Löwdin's projections of the states", "program": "our DFT code", "known_error": "In our tests on 61 crystals, our DFT code and VASP agreed within 0.05 eV on a centre and 1 point on a share nine times in ten, but another choice of orbitals often changes a share by 10 to 60% of itself, and typically moves a centre by 0.1 eV, or by 0.3 for an early metal's d and 0.7 for a metal's p."}, "notes": ["Our DFT code projects the states on free atoms' orbitals, made orthogonal by Löwdin's method, and our own script averages over energy, so counts and shares are approximate.", "A shell's centre is the mean energy of the middle 80% of its filled states, over all its element's atoms, and its marks are the means around their 10% and 90% points. Its count includes its share of the bonds, so a formally empty shell has one too.", "Energies are from the valence-band top, and states are counted down to −12 eV, or −17 for Tl 6s, Tl 6p, P 3p, Se 4p and S 3p. A shell may have gaps between its marks, so its centre is a mean and needn't be a level. Weight in a distant band can pull a mark far out, and the centre too.", "The shares of the highest filled and the lowest empty state are means over any states that are degenerate with them. Those within 0.3 eV can differ, since a flatter band nearby can outweigh that state.", "The rest of the states lies in shells that aren't named, such as most elements' outer s, or in no orbital, as between the atoms. At the lowest empty state it is so large that the named shells are a poor description. Most metals' empty p shells aren't projected on, so their neighbours' counts and shares take in part of that weight.", "These states are calculated without spin–orbit coupling, which would split Au 5d, Se 4p and Tl 6p.", "The remaining notes are on the crystal's structure and ground state.", "The gap in r²SCAN+rVV10 is typically 20 to 30% too narrow, by our tests."], "values": {"filled_shells": {"Tl 6s": {"electrons_per_atom": 2.0, "centre_eV": -4.41, "lower_mark_eV": -6.0, "upper_mark_eV": -1.2}, "Tl 6p": {"electrons_per_atom": 1.0, "centre_eV": null, "lower_mark_eV": null, "upper_mark_eV": -1.3}, "Au 5d": {"electrons_per_atom": 9.6, "centre_eV": -3.4, "lower_mark_eV": -5.1, "upper_mark_eV": -2.0}, "P 3p": {"electrons_per_atom": 3.0, "centre_eV": null, "lower_mark_eV": null, "upper_mark_eV": -2.8}, "Se 4p": {"electrons_per_atom": 4.4, "centre_eV": -2.93, "lower_mark_eV": -6.5, "upper_mark_eV": -0.7}, "S 3p": {"electrons_per_atom": 4.5, "centre_eV": -2.73, "lower_mark_eV": -6.4, "upper_mark_eV": -0.9}}, "shares_within_0.3_eV_of_the_valence_band_top_percent": {"Se 4p": 73, "S 3p": 15, "Au 5d": 9, "Tl 6p": 1, "P 3p": 1, "the rest": 2}, "shares_within_0.3_eV_of_the_conduction_band_bottom_percent": {"Se 4p": 30, "Tl 6p": 19, "P 3p": 7, "S 3p": 4, "Au 5d": 3, "Tl 6s": 1, "the rest": 36}, "shares_of_the_highest_filled_state_percent": {"Se 4p": 73, "S 3p": 15, "Au 5d": 10, "the rest": 2}, "shares_of_the_lowest_empty_state_percent": {"Se 4p": 30, "Tl 6p": 9, "P 3p": 9, "S 3p": 4, "Au 5d": 1, "Tl 6s": 1, "the rest": 45}}, "structure": {"cell": {"a": 12.059, "b": 7.128, "c": 8.331, "beta": 121.92}, "sites": [["Tl", "4i", 0.2181, 0, 0.7811], ["Au", "4g", 0, 0.2623, 0], ["P", "4i", 0.4645, 0, 0.3448], ["Se", "8j", 0.0614, 0.2421, 0.3275], ["S", "4i", 0.2704, 0, 0.1909]], "relaxed_in": "r²SCAN+rVV10", "starting_structure": "a calculated one from the Open Quantum Materials Database"}, "ground_state": {"method": "r²SCAN+rVV10", "program": "our DFT code", "energy_above_hull_meV_per_atom": 3, "magnetic_order": "none"}, "notes_on_the_results": {"notes": ["Part of Tl 6p lies far down, among the s bands, which pull its lower mark down to −13.3 eV, and can pull its centre too, which comes out at −4.00 eV, so neither is given as a value.", "Part of P 3p lies far down, among the s bands, which pull its lower mark down to −13.6 eV, and can pull its centre too, which comes out at −6.92 eV, so neither is given as a value."]}, "run_times": {"this_property": ["Our DFT code, r²SCAN+rVV10 single point with density of states (12 atoms, 5×5×5 k-mesh, 11×11×11 k-mesh for the density of states): 66 s on 16 vCPUs (Intel Xeon)."]}}